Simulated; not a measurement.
{"formula": "Ge5Te4Se", "space_group": "I4/mmm", "property": "Seebeck coefficient against doping and temperature", "of": {"carriers": "holes"}, "method": {"name": "Boltzmann equation at a constant relaxation time, on r²SCAN's bands with spin–orbit coupling and without rVV10", "program": "The DFT code and BoltzTraP2 26.3.1", "known_error": "In our tests on six undoped semimetals at 300 K, it had the wrong sign in four, and missed the measured coefficients by 9 to 177 μV/K. In later tests with the DFT code on ScAs and WSi₂, whose bands overlap by over 1 eV, it had the right signs, and missed their small coefficients by up to 7 μV/K. In our tests on 18 doped crystals with gaps under 1 eV in r²SCAN, it missed 76 measured coefficients by 24 μV/K in the median, and nine in ten by under 100. Our checks add no k-points between the lines that a note describes, so a value can occasionally be off by several times what they show, above all where many bands cross near an edge, as in a supercell. The valence and conduction bands come so close near the Fermi level that the interpolation may not follow them, which our checks wouldn't show. That can put the mean conductivities about 10% off, the first set's mean coefficients about 10% or 10 μV/K, whichever is more, and the other values perhaps further."}, "notes": ["The undoped values hang on the gap, and the coefficient above all on the assumption that electrons and holes have the same relaxation time.", "Each mass is that of one parabolic band with as many holes and the same conductivity or Seebeck coefficient. Those are of the holes alone, and count the undoped crystal's own among them.", "The values without an axis are for grains of all orientations side by side.", "While one sign of carrier conducts, the coefficient depends on how the relaxation time changes with energy, and not on its length. The second set of values has scattering in proportion to the density of states, which in doped crystals missed measurements by more, nearly always falling short, and sometimes had the wrong sign.", "The highest power factor is sought among the dopings of 10¹⁷ to 10²¹ per cm³ that give the coefficient the carriers' own sign, and leave the Fermi level within 0.5 eV of the gap.", "Doping only moves the Fermi level in the static crystal's bands, which is crude at 10²¹ per cm³. Phonon drag and polarons are left out, and whether the crystal can be so doped or so heated isn't calculated."], "caution": "Some of these results are doubtful; see the notes after them.", "values": {"net_doping_per_cm3": [1e+18, 1e+19, 1e+20, 1e+21], "seebeck_coefficient_microvolt_per_K": {"300 K": [null, null, 95, 36], "600 K": [100, 140, 159, 65], "900 K": [73, 88, 160, 91]}, "seebeck_coefficient_with_scattering_by_density_of_states_microvolt_per_K": {"300 K": [null, null, -47, 11], "600 K": [null, null, null, 14], "900 K": [null, null, null, 6]}, "seebeck_coefficient_by_axis_microvolt_per_K": {"a": {"300 K": [null, 127, 92, 35], "600 K": [123, 156, 157, 63], "900 K": [91, 104, 163, 87]}, "c": {"300 K": [null, null, null, 37], "600 K": [33, null, 168, 71], "900 K": [21, 39, 148, 103]}}, "conductivity_over_relaxation_time_1e18_per_ohm_m_s": {"300 K": [null, 7.6, 35, 170], "600 K": [8.2, 9.5, 30, 160], "900 K": [20, 20, 31, 150]}, "conductivity_over_relaxation_time_by_axis_1e18_per_ohm_m_s": {"a": {"300 K": [2.5, 8.8, 42, 190], "600 K": [9.2, 11, 35, 190], "900 K": [22, 23, 36, 170]}, "c": {"300 K": [null, null, null, 130], "600 K": [6.2, 6.8, 19, 120], "900 K": [16, 16, 22, 110]}}, "undoped_seebeck_coefficient_microvolt_per_K": {"300 K": null, "600 K": 95, "900 K": 71}, "undoped_seebeck_coefficient_with_scattering_by_density_of_states_microvolt_per_K": {"300 K": null, "600 K": null, "900 K": null}, "undoped_seebeck_coefficient_by_axis_microvolt_per_K": {"a": {"300 K": null, "600 K": 118, "900 K": 90}, "c": {"300 K": null, "600 K": 26, "900 K": 19}}, "undoped_conductivity_over_relaxation_time_1e18_per_ohm_m_s": {"300 K": null, "600 K": 8.1, "900 K": 20}, "undoped_conductivity_over_relaxation_time_by_axis_1e18_per_ohm_m_s": {"a": {"300 K": null, "600 K": 9.0, "900 K": 22}, "c": {"300 K": null, "600 K": 6.2, "900 K": 16}}, "undoped_carriers_of_each_sign_per_cm3": {"300 K": 1.4e+18, "600 K": 1.4e+19, "900 K": 5.2e+19}, "fermi_level_below_the_valence_band_top_eV": {"300 K": [0.04, 0.11, 0.21, 0.41], "600 K": [0.05, 0.07, 0.17, 0.4], "900 K": [0.06, 0.07, 0.13, 0.38]}, "conductivity_mass_in_electron_masses": {"300 K": [null, 0.037, 0.08, 0.16], "600 K": [0.065, 0.068, 0.096, 0.17], "900 K": [0.11, 0.11, 0.12, 0.18]}, "seebeck_mass_in_electron_masses": {"300 K": [null, null, 0.73, 1.2], "600 K": [0.44, 0.47, 0.75, 1.1], "900 K": [0.76, 0.76, 0.86, 1.1]}, "highest_power_factor_over_relaxation_time_1e10_W_per_m_K2_s": {"300 K": null, "600 K": 91, "900 K": 140}, "doping_at_that_power_factor_per_cm3": {"300 K": null, "600 K": 3e+20, "900 K": 5e+20}, "seebeck_coefficient_at_that_power_factor_microvolt_per_K": {"300 K": null, "600 K": 118, "900 K": 127}, "with_a_coefficient_of_at_least_100_microvolt_per_K": {"highest_power_factor_over_relaxation_time_1e10_W_per_m_K2_s": {"300 K": null}, "doping_at_that_power_factor_per_cm3": {"300 K": null}, "seebeck_coefficient_at_that_power_factor_microvolt_per_K": {"300 K": null}}, "gap_of_these_bands_eV": 0.02}, "structure": {"cell": {"a": 4.158, "c": 29.33}, "sites": [["Ge", "2a", 0, 0, 0], ["Ge", "4e", 0, 0, 0.2013], ["Ge", "4e", 0, 0, 0.4046], ["Te", "4e", 0, 0, 0.0994], ["Te", "4e", 0, 0, 0.3012], ["Se", "2b", 0, 0, 0.5]], "relaxed_in": "r²SCAN+rVV10", "starting_structure": "a calculated one from the Materials Project"}, "ground_state": {"method": "r²SCAN+rVV10", "program": "dft", "energy_above_hull_meV_per_atom": 70, "magnetic_order": "none"}, "notes_on_the_results": {"notes": ["The undoped crystal's own electrons and holes change the coefficient by 10 μV/K or more up to 10¹⁸ per cm³ at 300 K, up to 10¹⁹ at 600 K and up to 10²⁰ at 900 K, and the second set's often at heavier doping and lower temperature too. Those values hang on the gap, and on giving electrons and holes the same relaxation time. r²SCAN usually makes a gap too narrow. HSE06 gives these bands a gap of 0.25 eV.", "The bands have a gap of 0.02 eV, against a gap of 0.08 eV without spin–orbit coupling. A narrow gap or an overlap can change much with the method, and these results with it.", "The sums count the calculated bands' states within 1.2 eV of the band edges, with BoltzTraP2's limit on the Fermi function's argument (fd._FD_XMAX) set to 60. For the second set, our script finds the mean squared velocity at each energy in bins of 0.005 meV, on up to eight randomly shifted k-meshes.", "BoltzTraP2 interpolated the bands from 904 k-points that symmetry leaves distinct, and misses further points near the edges by about 6 meV. The crystal's lattice planes lie up to 14.7 Å apart, so each k-point near a band edge was put on a line of 12 across the zone, at right angles to those planes. As a check, the sums were repeated with lines of half as many, and with a Fourier series that is smoother from one line to the next, and on a coarser mesh of the interpolated bands, each time with other random shifts. That changes the given tables of Seebeck coefficients and conductivities by 5% or less, with a coefficient's size taken as at least 86 μV/K and at most 500. Any that it changes by over 5%, or doesn't give, is null, as is an axis's coefficient wherever its conductivity is. So is any mass or power factor that rests on one, or itself changes by over 10%, or whose best doping isn't settled.", "The remaining notes are on the crystal's structure and ground state.", "In r²SCAN+rVV10, a gap as narrow as this crystal's is often half the real one, or less."]}, "run_times": {"this_property": ["r²SCAN single point, 2 runs (10 atoms): 9 s (243 k-points) and 10 s (49 k-points) on 4 vCPUs (AMD EPYC).", "r²SCAN single point with band energies, 4 runs (10 atoms, 128 k-points): from 8 s (bands at 8 k-points) to 30 s (bands at 40 k-points) on 4 vCPUs (AMD EPYC), summing to 64 s.", "r²SCAN+SOC single point with band energies, 6 runs (10 atoms, 81 k-points): from 25 s (bands at 30 k-points) to 2.9 min (bands at 234 k-points) on 16 vCPUs, summing to 7.2 min.", "BoltzTraP2, band interpolation and Boltzmann transport, 4 runs (10 atoms, 15 bands): from 43 s to 84 s (both of those: 904 irreducible k-points) on 4 vCPUs (AMD EPYC), summing to 4.6 min.", "Together these used 2.3 vCPU-hours."]}}